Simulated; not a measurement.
{"formula": "TaV2Te6", "space_group": "C2/m", "property": "orbital make-up of the electronic states", "method": {"name": "r²SCAN+rVV10, with Löwdin's projections of the states", "program": "our DFT code", "known_error": "In our tests on 61 crystals, our DFT code and VASP agreed within 0.05 eV on a centre and 1 point on a share nine times in ten, but another choice of orbitals often changes a share by 10 to 60% of itself, and typically moves a centre by 0.1 eV, or by 0.3 for an early metal's d and 0.7 for a metal's p."}, "notes": ["Our DFT code projects the states on free atoms' orbitals, made orthogonal by Löwdin's method, and our own script averages over energy, so counts and shares are approximate.", "A shell's centre is the mean energy of the middle 80% of its filled states, over all its element's atoms, and its marks are the means around their 10% and 90% points. Its count includes its share of the bonds, so a formally empty shell has one too.", "Energies are from the Fermi level, and states are counted down to −17 eV. A shell may have gaps between its marks, so its centre is a mean and needn't be a level. Weight in a distant band can pull a mark far out, and the centre too.", "Densities of states are of both spins, and are converged to about 5%, except beside narrow peaks and in dips. Those at the Fermi level are averaged over about 0.1 eV, so beside a steep edge they take in its tail.", "The rest of the states lies in shells that aren't named, such as most elements' outer s, or in no orbital, as between the atoms. Most metals' empty p shells aren't projected on, so their neighbours' counts and shares take in part of that weight.", "These states are calculated without spin–orbit coupling, which would split Ta 5d and Te 5p.", "The remaining notes are on the crystal's structure and ground state.", "r²SCAN+rVV10 can give a metal moments that are too large, or that the real one lacks, and can choose the wrong order."], "values": {"filled_shells": {"Ta 5d": {"electrons_per_atom": 4.0, "centre_eV": -2.82, "lower_mark_eV": null, "upper_mark_eV": -0.6}, "V 3d": {"electrons_per_atom": 3.9, "centre_eV": -1.61, "lower_mark_eV": -4.2, "upper_mark_eV": -0.4}, "Te 5s": {"electrons_per_atom": 1.8, "centre_eV": -11.25, "lower_mark_eV": -12.3, "upper_mark_eV": -7.8}, "Te 5p": {"electrons_per_atom": 4.3, "centre_eV": -2.9, "lower_mark_eV": -4.9, "upper_mark_eV": -1.0}}, "states_at_the_fermi_level_per_eV_per_atom": 0.37, "mean_states_per_eV_per_atom_in_ranges_from_the_fermi_level": {"−1.5 to 0 eV": 0.72, "−0.3 to 0 eV": 0.51, "0 to 0.3 eV": 0.32, "0 to 1.5 eV": 0.53}, "shares_at_the_fermi_level_percent": {"Te 5p": 45, "V 3d": 34, "Ta 5d": 16, "Te 5s": 1, "the rest": 3}, "states_at_the_fermi_level_per_eV_per_atom_of_its_element": {"Ta 5d": 0.55, "V 3d": 0.58, "Te 5s": 0.008, "Te 5p": 0.25}}, "structure": {"cell": {"a": 14.685, "b": 3.653, "c": 9.296, "beta": 108.41}, "sites": [["Ta", "2a", 0, 0, 0], ["V", "4i", 0.3485, 0, 0.6849], ["Te", "4i", 0.0153, 0, 0.3081], ["Te", "4i", 0.2984, 0, 0.3727], ["Te", "4i", 0.3539, 0, 0.978]], "relaxed_in": "r²SCAN+rVV10", "starting_structure": "a calculated one, made by putting other elements into a structure from the Materials Project or the Crystallography Open Database and relaxing it with the learned potential PET-OMat"}, "ground_state": {"method": "r²SCAN+rVV10", "program": "our DFT code", "energy_above_hull_meV_per_atom": 59, "magnetic_order": "antiferromagnetic"}, "notes_on_the_results": {"notes": ["Part of Ta 5d lies far down, among the s bands, which pull its lower mark down to −7.5 eV, so that isn't given as a value.", "Within 1.5 eV of the Fermi level the density of states, per eV and atom and averaged over about 0.1 eV, is highest (1.02) at −0.45 eV. It stays above half of that from −0.83 to −0.18 eV. Within 1.5 eV of the Fermi level it is lowest (0.31) at +0.20 eV."]}, "run_times": {"this_property": ["Our DFT code, r²SCAN+rVV10 single point with density of states (18 atoms, 10×10×10 k-mesh, 19×19×19 k-mesh for the density of states, spin-polarised): 9.3 min on 32 vCPUs (AMD EPYC)."]}}